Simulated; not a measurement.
{"material": "amorphous SiO₂/largely crystalline HfO₂ with an oxide layer of 50% Ce and 50% Dy", "family": "dipole layers between amorphous silica and largely crystalline hafnia", "design": {"dopant": "Ce", "codopant": "Dy", "share": 50}, "added_cations_1e14_per_cm2": {"Ce": 3.63, "Dy": 3.63}, "method": "Learned potentials made this structure. NEP89 quenched the two films, and PET-MAD relaxed them, and then, with every mass set to 25 u, melted the middle of the stack at 5000 K, held it at 3200 K for 4.5 ps, cooled it to 1400 K in 9 ps and then to 100 K, and relaxed it. r²SCAN in our DFT code at 500 eV (PAW, Γ point, dipole correction) then relaxed it for up to 12 steps, towards 0.12 eV/Å. Atoms tagged 0 stayed where the potentials put them, and those tagged 2 moved as one body. The undoped stacks' and crystalline oxides' values were calculated beforehand in our DFT code, with the same PAW files. A threshold shift is the vacuum step of a blank, which is the same stack with a layer of HfO₂, less this stack's. The learned potential is poor for open 4f shells, so it melted Y in place of Dy, and only the DFT relaxation tells the two apart. There Dy is trivalent, with its 4f electrons held in the core, so their levels are left out of the gap.", "check_against_measurements": "This method missed its check: for six elements, differences between mean shifts were 0.32 V off, where 0.25 was allowed and predicting no change gives 0.44. That supports a large change's direction, and not its size. The other quantities are unchecked. No measured shift was compared for Ce. Measured with Dy alone, in other stacks: about −0.25 V from a 1 nm cap, of which an unknown share reached the interface (Van Elshocht et al., Journal of Vacuum Science and Technology B 27, 209, 2009).", "limits": "There is no silicon channel, gate metal or fixed charge, and the layer was put at the interface by hand. The potentials have no explicit long-range electrostatics. PET-MAD's energies favour large dipoles more than r²SCAN's do, so it probably exaggerates differences between layers. The slab's free faces can set its gap. The melt's height is fixed by an assumed volume for each oxide, which the added thickness mostly repeats.", "note": "This is one small glass. Its step scatters from glass to glass by 0.6 to 1.2 V, depending on the layer, so only the mean of many is a prediction. A state's shares are as our DFT code divides it among the atoms, and another division would give other shares.", "caution": "Some of these results are doubtful; see the notes after them.", "zero_of_the_shifts": "The blank only adds HfO₂ to HfO₂, which should shift nothing, yet its vacuum step lies 0.26 ± 0.05 V from that of the stack with no layer, for an unknown cause. So the zero of these shifts is unsure by about that much, and those from the blank were mostly more negative than the measured ones.", "threshold_shift_of_all_cells_V": {"mean": -0.493, "standard_error": 0.064, "cells": 121, "mean_from_the_stack_with_no_layer": -0.224}, "r2SCAN": {"vacuum_step_hafnia_less_silica_eV": -1.006, "slab_gap_eV": 1.536, "highest_filled_state_shares": {"Si": 0.0, "O": 0.94, "Hf": 0.06, "Dy": 0.0, "Ce": 0.0}, "lowest_empty_state_shares": {"Si": 0.0, "O": 0.03, "Hf": 0.0, "Dy": 0.0, "Ce": 0.96}, "threshold_shift_V": -0.537, "largest_force_left_eV_per_angstrom": 0.116, "dopants": {"Ce": {"effective_coordination_number": 4.54, "oxygen_bond_angstrom": 2.206, "share_of_its_oxygens_on_Si": 0.15, "share_of_its_oxygens_on_Hf": 0.8}, "Dy": {"effective_coordination_number": 5.49, "oxygen_bond_angstrom": 2.263, "share_of_its_oxygens_on_Si": 0.33, "share_of_its_oxygens_on_Hf": 0.75}}, "Si_O_Si_bridges": 43, "oxygens_on_one_Si": 10, "O_O_bonds": 0}, "structure_from_the_learned_potentials": {"cell_angstrom": [10.5, 10.5, 29.0], "elements": "Si O Si Si Si O O O O Si O O Si O O O O O Si O O Si O O Si Si O Si O Si O O O O Si O O Si O Si O O O Si Si O Si Si Si O Si O O O Si O O O O O O O O Si O O O O O Si O O Hf O Hf O O O O O O Hf O O O Hf Hf O Hf O O Hf Hf Hf O O Hf O Hf O O Hf Hf Hf O Hf O O O Hf O O Hf Hf Hf O O O O O O Hf O O Hf O O O O O O O O O O Hf O O Hf Hf O O O O O O O O Dy Dy O Ce O O O Ce Dy O O O Ce O Ce O Dy O", "tags": "0000100111000100000111001101100111011011100001101100001110011011110010002212121222122121222221112111211221222211221221211221112222211111121111111111111111111111111111", "positions_angstrom": [[8.664, 9.329, 6.094], [10.185, 8.838, 6.033], [7.684, 6.596, 5.947], [7.259, 2.282, 8.373], [8.942, 8.528, 11.005], [2.057, 10.131, 6.015], [5.978, 1.662, 7.579], [0.316, 3.827, 12.405], [3.622, 7.783, 12.112], [2.807, 2.375, 8.943], [9.453, 3.037, 5.1], [3.985, 9.291, 7.49], [4.941, 5.082, 6.12], [10.368, 0.143, 9.279], [10.035, 4.465, 7.349], [1.264, 8.725, 8.078], [8.048, 9.364, 7.614], [1.68, 3.224, 8.146], [7.469, 8.053, 8.413], [3.803, 0.812, 12.529], [3.378, 7.528, 9.429], [10.453, 7.494, 13.239], [6.226, 5.941, 5.604], [8.746, 0.332, 5.483], [5.234, 4.384, 9.075], [2.774, 1.957, 11.997], [8.416, 2.32, 7.257], [9.2, 0.791, 10.225], [7.194, 0.97, 16.075], [5.539, 1.998, 6.033], [4.389, 0.881, 5.763], [8.637, 5.067, 11.608], [10.291, 8.195, 10.183], [7.848, 1.327, 9.537], [3.386, 0.126, 6.804], [2.328, 1.992, 10.447], [0.35, 4.908, 9.862], [2.026, 5.938, 5.967], [8.75, 10.122, 11.267], [3.294, 8.532, 10.742], [6.743, 3.699, 8.968], [6.88, 1.986, 5.11], [7.811, 8.13, 5.346], [4.512, 8.522, 8.791], [0.859, 4.606, 8.263], [9.876, 1.969, 11.057], [10.401, 2.273, 12.562], [1.22, 8.806, 6.457], [10.275, 5.023, 11.428], [3.639, 3.276, 12.435], [9.922, 4.499, 5.72], [8.8, 5.603, 5.325], [1.813, 5.718, 7.568], [5.887, 7.891, 8.272], [7.389, 5.274, 12.697], [7.106, 8.435, 14.682], [1.016, 8.666, 13.139], [4.932, 5.23, 7.723], [3.539, 5.602, 5.502], [1.989, 9.484, 10.547], [6.342, 3.96, 12.77], [0.9, 5.006, 5.204], [4.635, 9.395, 10.205], [0.764, 9.289, 9.487], [7.768, 8.041, 10.005], [6.397, 6.523, 12.29], [4.967, 3.49, 5.809], [1.839, 7.519, 5.714], [7.915, 5.613, 14.176], [8.409, 1.913, 5.686], [7.998, 6.759, 7.561], [3.024, 1.074, 8.048], [6.262, 5.257, 22.374], [7.374, 3.508, 22.084], [7.348, 8.858, 18.47], [10.096, 0.005, 21.886], [0.811, 8.75, 20.311], [7.705, 1.758, 23.898], [3.539, 5.216, 19.749], [4.896, 1.755, 23.85], [10.094, 3.5, 21.882], [3.598, 0.005, 23.473], [3.296, 0.619, 16.68], [2.126, 0.004, 22.081], [7.376, 0.01, 22.084], [3.469, 7.066, 15.932], [1.011, 1.754, 22.363], [4.321, 9.454, 14.76], [1.012, 8.755, 22.366], [2.454, 8.756, 23.896], [2.453, 1.757, 23.889], [8.85, 3.505, 23.471], [1.012, 5.254, 22.364], [5.406, 2.108, 13.174], [8.296, 0.192, 18.949], [6.455, 0.404, 13.432], [6.263, 8.759, 22.372], [0.393, 1.723, 20.077], [10.418, 6.976, 19.714], [6.117, 5.396, 20.122], [4.846, 0.008, 21.89], [7.452, 5.086, 18.441], [10.149, 3.711, 19.774], [8.85, 0.007, 23.473], [7.707, 5.256, 23.9], [0.276, 8.766, 16.69], [10.148, 1.756, 23.842], [4.897, 5.256, 23.849], [2.125, 7.005, 22.082], [6.26, 1.758, 22.373], [0.568, 10.247, 18.014], [3.389, 2.084, 19.19], [3.599, 7.004, 23.474], [3.596, 3.505, 23.473], [10.068, 10.298, 19.771], [10.093, 7.004, 21.882], [4.896, 8.754, 23.846], [4.346, 7.076, 17.691], [2.453, 5.255, 23.895], [5.892, 1.76, 20.188], [0.81, 3.808, 18.188], [8.852, 7.005, 23.474], [7.706, 8.761, 23.9], [7.069, 6.986, 17.614], [4.525, 6.918, 19.662], [8.949, 5.526, 19.683], [4.845, 7.005, 21.889], [10.148, 5.253, 23.839], [4.845, 3.505, 21.89], [2.125, 3.507, 22.078], [10.148, 8.75, 23.842], [0.865, 5.285, 20.34], [8.937, 8.395, 19.562], [6.08, 8.623, 20.057], [4.885, 2.135, 14.983], [4.644, 3.594, 19.737], [0.37, 7.011, 17.744], [7.374, 7.008, 22.089], [5.097, 0.374, 15.912], [8.146, 6.891, 15.715], [8.707, 8.776, 16.658], [8.502, 3.246, 18.736], [1.048, 2.698, 15.896], [0.048, 10.234, 15.216], [0.435, 6.272, 12.256], [2.334, 5.558, 15.781], [5.896, 3.702, 18.133], [10.083, 7.162, 14.839], [2.083, 10.105, 14.238], [7.063, 1.776, 18.211], [4.991, 5.235, 10.376], [4.311, 10.459, 19.644], [9.002, 7.942, 12.513], [5.758, 10.264, 17.834], [4.191, 3.139, 9.094], [5.617, 8.476, 13.249], [4.391, 5.457, 12.363], [8.702, 5.232, 16.743], [9.327, 1.815, 13.637], [2.074, 8.516, 15.83], [1.698, 1.849, 17.554], [3.449, 8.673, 19.831], [8.455, 0.065, 14.672], [4.64, 6.724, 14.335], [0.433, 4.836, 16.322], [1.388, 1.554, 12.832]]}, "structure_after_r2SCAN": {"cell_angstrom": [10.5, 10.5, 29.0], "elements": "Si O Si Si Si O O O O Si O O Si O O O O O Si O O Si O O Si Si O Si O Si O O O O Si O O Si O Si O O O Si Si O Si Si Si O Si O O O Si O O O O O O O O Si O O O O O Si O O Hf O Hf O O O O O O Hf O O O Hf Hf O Hf O O Hf Hf Hf O O Hf O Hf O O Hf Hf Hf O Hf O O O Hf O O Hf Hf Hf O O O O O O Hf O O Hf O O O O O O O O O O Hf O O Hf Hf O O O O O O O O Dy Dy O Ce O O O Ce Dy O O O Ce O Ce O Dy O", "tags": "0000100111000100000111001101100111011011100001101100001110011011110010002212121222122121222221112111211221222211221221211221112222211111121111111111111111111111111111", "positions_angstrom": [[8.664, 9.329, 6.094], [10.185, 8.838, 6.033], [7.684, 6.596, 5.947], [7.259, 2.282, 8.373], [8.986, 8.57, 10.955], [2.057, 10.131, 6.015], [5.978, 1.662, 7.579], [0.409, 3.898, 12.36], [3.638, 7.775, 12.109], [2.822, 2.387, 8.922], [9.453, 3.037, 5.1], [3.985, 9.291, 7.49], [4.941, 5.082, 6.12], [10.396, 0.178, 9.253], [10.035, 4.465, 7.349], [1.264, 8.725, 8.078], [8.048, 9.364, 7.614], [1.68, 3.224, 8.146], [7.469, 8.053, 8.413], [3.857, 0.843, 12.517], [3.376, 7.527, 9.417], [10.584, 7.564, 13.083], [6.226, 5.941, 5.604], [8.746, 0.332, 5.483], [5.232, 4.384, 9.066], [2.844, 2.0, 11.97], [8.416, 2.32, 7.257], [9.249, 0.842, 10.207], [7.482, 0.951, 15.806], [5.539, 1.998, 6.033], [4.389, 0.881, 5.763], [8.745, 5.1, 11.453], [10.31, 8.221, 10.122], [7.865, 1.338, 9.543], [3.386, 0.126, 6.804], [2.377, 2.01, 10.432], [0.432, 4.933, 9.826], [2.026, 5.938, 5.967], [8.821, 10.166, 11.269], [3.295, 8.512, 10.74], [6.743, 3.695, 8.977], [6.88, 1.986, 5.11], [7.811, 8.13, 5.346], [4.512, 8.522, 8.791], [0.859, 4.606, 8.263], [9.944, 2.04, 10.989], [10.49, 2.345, 12.494], [1.22, 8.806, 6.457], [10.373, 5.072, 11.364], [3.731, 3.302, 12.389], [9.922, 4.499, 5.72], [8.8, 5.603, 5.325], [1.813, 5.718, 7.568], [5.887, 7.891, 8.272], [7.481, 5.3, 12.503], [7.324, 8.537, 14.474], [1.023, 8.822, 12.954], [4.932, 5.23, 7.723], [3.539, 5.602, 5.502], [2.026, 9.509, 10.511], [6.46, 3.986, 12.582], [0.9, 5.006, 5.204], [4.654, 9.37, 10.217], [0.792, 9.326, 9.468], [7.77, 8.114, 10.001], [6.502, 6.519, 12.016], [4.967, 3.49, 5.809], [1.839, 7.519, 5.714], [8.005, 5.669, 13.97], [8.409, 1.913, 5.686], [7.998, 6.759, 7.561], [3.024, 1.074, 8.048], [6.559, 5.318, 22.027], [7.671, 3.568, 21.737], [7.626, 8.941, 18.156], [10.392, 0.066, 21.539], [1.087, 8.815, 19.966], [8.002, 1.819, 23.551], [3.834, 5.271, 19.388], [5.193, 1.816, 23.503], [10.391, 3.561, 21.535], [3.895, 0.065, 23.126], [3.429, 0.668, 15.96], [2.423, 0.065, 21.734], [7.673, 0.07, 21.738], [3.794, 7.251, 15.602], [1.308, 1.815, 22.016], [4.535, 9.235, 14.59], [1.309, 8.815, 22.019], [2.751, 8.816, 23.549], [2.75, 1.818, 23.542], [9.147, 3.566, 23.124], [1.309, 5.314, 22.017], [5.535, 2.188, 13.032], [8.567, 0.268, 18.6], [6.419, 0.396, 13.397], [6.56, 8.82, 22.025], [0.697, 1.786, 19.756], [10.696, 7.022, 19.414], [6.402, 5.448, 19.802], [5.143, 0.068, 21.543], [7.756, 5.124, 18.153], [10.461, 3.752, 19.422], [9.146, 0.068, 23.126], [8.004, 5.317, 23.553], [0.529, 8.831, 16.48], [10.445, 1.816, 23.496], [5.194, 5.317, 23.502], [2.422, 7.065, 21.735], [6.557, 1.819, 22.026], [0.912, 10.341, 17.733], [3.716, 2.121, 18.7], [3.896, 7.065, 23.127], [3.893, 3.565, 23.126], [10.351, 10.378, 19.446], [10.39, 7.064, 21.535], [5.193, 8.815, 23.499], [4.58, 7.175, 17.382], [2.75, 5.315, 23.548], [6.153, 1.81, 19.83], [1.102, 3.855, 17.817], [9.149, 7.066, 23.127], [8.003, 8.822, 23.553], [7.303, 7.035, 17.344], [4.821, 6.964, 19.343], [9.242, 5.562, 19.388], [5.142, 7.066, 21.542], [10.445, 5.314, 23.492], [5.142, 3.566, 21.544], [2.422, 3.567, 21.731], [10.445, 8.811, 23.495], [1.168, 5.334, 19.984], [9.232, 8.463, 19.19], [6.369, 8.704, 19.728], [5.226, 2.269, 14.859], [4.922, 3.646, 19.38], [0.676, 7.043, 17.449], [7.671, 7.069, 21.742], [5.374, 0.342, 15.519], [8.333, 6.922, 15.488], [8.957, 8.826, 16.377], [8.787, 3.279, 18.411], [1.352, 2.921, 15.477], [0.294, 10.382, 15.074], [0.566, 6.339, 12.122], [2.639, 5.763, 15.268], [6.182, 3.786, 17.804], [10.282, 7.177, 14.661], [2.319, 10.17, 14.062], [7.308, 1.849, 17.862], [4.938, 5.239, 10.345], [4.575, 10.516, 19.351], [9.068, 7.935, 12.432], [5.929, 10.321, 17.474], [4.22, 3.119, 9.048], [5.854, 8.448, 12.996], [4.431, 5.48, 12.351], [9.006, 5.309, 16.474], [9.375, 1.896, 13.527], [2.252, 8.561, 15.567], [1.978, 1.949, 17.07], [3.743, 8.719, 19.537], [8.725, 0.02, 14.456], [5.075, 6.71, 14.139], [0.773, 5.038, 16.009], [1.452, 1.606, 12.775]]}, "notes_on_the_results": {"known_limit": "Where our DFT code holds a lanthanide's 4f shell in the core, it uses pslibrary's PAW files with an added f projector. That projector was set by agreement with VASP, so a repeat in VASP isn't wholly independent. "}, "run_times": ["melt and quench of 2 cells with the learned potential PET-MAD, 64 runs (166 atoms): 2,069 to 6,482 s each on 4 vCPUs (AMD EPYC, Intel Xeon).", "r²SCAN relaxation in our DFT code, 128 runs (166 atoms): 449 to 12,205 s each on 16 vCPUs (AMD EPYC, Intel Xeon).", "HSE06 single point in our DFT code, 3 runs (166 atoms): 586 to 864 s each on 16 vCPUs (AMD EPYC, Intel Xeon)."]}